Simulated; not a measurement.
{"formula": "AgAsSe2", "space_group": "R-3m", "property": "relaxed structure and ground state", "method": {"name": "PBE", "program": "dft", "in_general": "The crystal is relaxed with density functional theory in a plane-wave PAW code, using PBE, a GGA functional, with spin. DFT starts from a learned potential's guess (PET-MAD or PET-OMat) where that lies near the starting structure, and from the starting structure too where the guess goes far. A few collinear magnetic orders are tried wherever a moment survives, and the relaxation keeps the starting symmetry unless such an order lowers it. All this is at 0 K, for perfectly ordered crystals, without zero-point energy, spin–orbit coupling, a Hubbard U or long-range dispersion forces."}, "structure": {"cell": {"a": 3.921, "c": 19.667}, "sites": [["Ag", "3a", 0, 0, 0], ["As", "3b", 0, 0, 0.5], ["Se", "6c", 0, 0, 0.2457]], "relaxed_in": "PBE", "starting_structure": "a measured one from the Crystallography Open Database", "before_relaxation": {"space_group": "R-3m", "cell": {"a": 3.915, "c": 20.376}, "sites": [["Ag", "3a", 0, 0, 0], ["As", "3b", 0, 0, 0.5], ["Se", "6c", 0, 0, 0.24]]}}, "values": {"volume_Å3_per_atom": 21.83, "density_g_per_cm3": 6.48, "formation_energy_eV_per_atom": -0.074, "band_gap_eV": 0.0, "magnetic_order": "none"}, "measured": ["Measured at an unlisted temperature: a = 3.915 Å and c = 20.376 Å (Izvestiya Vysshikh Uchebnykh Zavedenii, Khimiya i Khimicheskaya Tekhnologiya 28, 7, 1985; COD 1509200). The relaxed volume is 3.2% smaller. In the measured cell, the relaxed fractional coordinates put every atom within 0.12 Å of its measured place."], "notes_on_the_results": {"notes": ["Relaxed AgAsSe₂: space group R-3m, 4 atoms in the primitive cell, 21.83 Å³ per atom, 6.48 g/cm³", "Neighbours: Ag has 6 Se at 2.85 Å [AgSe₆ octahedron]. As has 6 Se at 2.75 Å [AsSe₆ octahedron]. Se has 3 As at 2.75 Å and 3 Ag at 2.85 Å. The shortest Ag–Ag distance is 3.92 Å.", "Formation energy: −0.074 eV per atom, from fcc Ag (space group Fm-3m), grey As (space group R-3m) and trigonal Se (space group P3_121).", "Magnetism: no moments. No lower state came from starting with parallel spins.", "Band gap (PBE): none, as the valence and conduction bands overlap, by at least 0.09 eV. The density of states at the Fermi level, averaged over about 0.1 eV, is 0.07 per eV per atom."]}, "run_times": {"this_calculation": ["PBE single point, 4 runs (4 atoms): from 3 s (392 k-points, light settings) to 10 s (392 k-points, spin-polarised, light settings) on 4 vCPUs, summing to 20 s.", "PBE relaxation (4 atoms, 500 k-points, 5 steps): 15 s on 4 vCPUs (Intel Xeon).", "PBE relaxation (4 atoms, 2,916 k-points, 4 steps): 7 s on 16 vCPUs (AMD EPYC).", "PBE single point with band energies, 4 runs (4 atoms, 500 k-points): from 3 s (bands at 26 k-points) to 20 s (bands at 838 k-points) on 4 vCPUs, summing to 33 s.", "Together these used 6.4 vCPU-minutes."]}}